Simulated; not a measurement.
{"material": "amorphous Sb₄₁Ge₂₅Te₃₄", "family": "selector and phase-change alloys", "design": {"base": "Sb", "second": "Ge", "second_percent": 25, "third": "Te", "third_percent": 34, "fourth": null, "fourth_percent": 0}, "nominal_atomic_percent": {"Ge": 25.0, "Sb": 41.0, "Te": 34.0}, "method": "One cell of this glass, which learned potentials quenched from the melt and DFT then relaxed. One cell's values scatter about the glass's. The melts were cooled under a load, which was chosen to bring six trial glasses near their measured densities. So fast a quench leaves more disorder than a real glass has, and the composition may really crystallise or unmix. The cells were relaxed in r²SCAN+rVV10 at one k-point, without spin, first by VASP and then more tightly by our DFT code, which moved this cell's atoms by up to 0.02 Å. The density, the neighbours, the spectrum and HSE06's levels are our DFT code's, of the cells as it left them. The moduli, the formation energy and any dielectric constant are VASP's, of the cells as VASP had left them. A cell counts as relaxed if no force is over 0.15 eV/Å. A learned potential proposes how the ions follow a strain or a field, and directions in which it slides are pinned. That can leave one cell's modulus a fifth too high. The moduli are Voigt's averages, an upper bound. Neighbours are counted within 0.4 Å of the sum of their covalent radii but not across four-membered rings, and their means are over the atoms. The mean bond length averages each kind of bond's median. The formation energy is from the elements' crystals and molecules, whose runs had their own cutoff and k-meshes, with no correction. The electrons' responses are plain r²SCAN's. The spectrum is our DFT code's, of independent electrons on a 2×2×2 mesh, with the empty bands raised by HSE06's shift. Tauc's line is fitted where α is 100,000 to 400,000 per cm. The index is at 1550 nm, from that spectrum alone. The index leaves out the defects' absorption, below the Tauc gap or under 0.25 eV in r²SCAN. A nearly gapless cell's index can be a fifth from the others'. In plain r²SCAN this cell's gap is 0.29 eV at Γ, but it has none on the spectrum's mesh, so a gap at Γ overstates its band gap.", "check_against_measurements": {"summary": "Against measurements on chalcogenide films and glasses, this method's mean error, and its root-mean-square error in a change, were: density 3% low and 4% (32 cases, and 1 with no value); Young's modulus 14% low and 20% (32 cases); index 7% high and 11% (18 cases); dielectric constant κ 4% high and 24% (8 cases, and 2 with no value); Tauc gap 22% low and 29% (27 cases). Over amorphous materials of all sorts, they were 1% high and 2% for 50 bond lengths, and 1% high and 13% for 53 coordination numbers. Between like materials the Tauc gap did no better than predicting no change. There were too few cases to judge dielectric constant κ. No formation energy or thermal conductivity was compared. The check didn't have our DFT code's relaxation, spectra and levels, so the errors with those are untested.", "properties": {"density": {"bar": "met", "least_change_taken_as_resolved": "10%"}, "Young's modulus": {"bar": "missed, with an error in a change of 20%, against a bar of 13% and 44% for predicting no change", "least_change_taken_as_resolved": "22%"}, "refractive index": {"bar": "missed, with an error in a change of 11%, against a bar of 3.5% and 22% for predicting no change", "least_change_taken_as_resolved": "13%"}, "mean bond length": {"bar": "missed, with an error in a change of 2.7% among films, against a bar of 2% and 22% for predicting no change", "least_change_taken_as_resolved": "4%"}, "mean coordination number": {"bar": "missed, with an error in a change of 13% (15% among films), against a bar of 10% and 69% for predicting no change", "least_change_taken_as_resolved": "17%"}}, "failed": {"Tauc gap, between like materials": "an error in a change of 29%, against a bar of 9% and 24% for predicting no change"}}, "atoms_in_the_cell": {"Ge": 24, "Sb": 40, "Te": 33}, "density_g_per_cm3": 5.902, "youngs_modulus_gpa": null, "mean_coordination": 3.01, "mean_bond_length_angstrom": 2.795, "formation_energy_ev_per_atom": 0.099, "refractive_index": 5.662, "bulk_modulus_gpa": null, "shear_modulus_gpa": null, "hse06_gap_between_levels_at_gamma_ev": 0.419, "failures": ["It gave no response to a field. As VASP had left it, its gap in r²SCAN is under 0.25 eV, which is too narrow for a finite field."], "structure_from_the_learned_potential": {"cubic_cell_side_angstrom": 14.382, "positions_angstrom": {"Ge": [[12.163, 4.326, 3.577], [10.231, 10.074, 13.834], [8.913, 3.979, 5.669], [4.412, 8.75, 5.112], [12.82, 5.865, 5.39], [7.436, 10.761, 7.015], [1.315, 12.543, 12.86], [0.688, 6.925, 5.519], [12.531, 11.455, 10.451], [9.484, 6.596, 7.217], [7.262, 12.615, 3.666], [8.98, 9.407, 2.738], [0.672, 8.102, 7.671], [3.344, 2.678, 14.046], [0.26, 9.144, 4.466], [10.755, 13.283, 9.906], [12.28, 6.502, 14.254], [12.411, 10.573, 12.805], [12.295, 14.181, 13.861], [6.987, 7.666, 9.737], [4.929, 8.889, 1.192], [4.973, 5.558, 3.996], [5.639, 2.494, 7.576], [2.484, 6.05, 3.663]], "Sb": [[5.11, 3.909, 1.938], [13.824, 5.468, 1.811], [13.272, 11.106, 5.709], [12.535, 7.17, 10.51], [6.953, 0.038, 10.427], [7.097, 0.747, 0.107], [2.526, 10.081, 3.373], [7.963, 14.061, 6.512], [13.727, 12.05, 0.305], [10.047, 9.118, 8.158], [1.286, 1.872, 5.487], [5.174, 1.826, 3.851], [13.738, 8.281, 12.87], [9.633, 5.315, 3.364], [2.941, 0.305, 12.538], [1.136, 9.306, 0.898], [13.649, 13.065, 3.573], [12.842, 9.39, 8.686], [8.09, 1.823, 8.394], [2.156, 8.894, 11.461], [2.676, 9.791, 7.225], [7.833, 10.989, 12.922], [8.05, 1.654, 4.313], [2.565, 0.662, 9.726], [1.283, 12.296, 6.826], [11.433, 1.887, 6.871], [9.186, 5.012, 11.907], [4.274, 9.693, 9.596], [3.835, 3.257, 9.364], [4.696, 13.231, 9.066], [12.938, 1.826, 4.356], [3.867, 6.582, 12.313], [14.143, 3.175, 14.358], [11.305, 1.609, 10.293], [2.103, 12.909, 4.095], [6.316, 4.717, 6.186], [8.365, 11.967, 9.921], [2.111, 4.139, 7.089], [6.736, 5.159, 13.541], [0.048, 3.66, 8.994]], "Te": [[9.215, 14.237, 2.436], [5.352, 13.1, 12.821], [10.748, 11.305, 1.732], [6.361, 8.441, 13.119], [7.033, 7.998, 6.965], [0.989, 6.543, 9.726], [3.195, 10.743, 13.471], [10.093, 13.252, 12.81], [5.243, 11.256, 5.441], [2.037, 4.296, 12.289], [4.727, 0.21, 6.572], [13.921, 0.91, 7.968], [11.991, 1.702, 1.224], [7.955, 3.467, 1.29], [9.301, 2.156, 12.222], [4.96, 14.301, 1.822], [12.118, 4.906, 7.761], [10.776, 7.56, 4.897], [0.769, 11.861, 10.356], [6.998, 10.942, 1.536], [13.112, 8.627, 2.433], [4.421, 6.795, 9.375], [2.754, 6.839, 0.94], [9.195, 11.01, 4.954], [6.388, 7.59, 3.155], [7.82, 5.1, 9.447], [9.837, 8.526, 10.885], [12.42, 4.502, 12.535], [5.64, 2.643, 12.56], [9.86, 7.464, 0.176], [10.8, 13.451, 6.958], [2.001, 3.46, 3.039], [13.611, 0.878, 11.856]]}}, "structure_relaxed_by_dft": {"cubic_cell_side_angstrom": 14.495, "positions_angstrom": {"Ge": [[12.394, 4.417, 3.645], [10.407, 10.039, 14.202], [9.079, 4.108, 5.854], [4.421, 8.776, 5.126], [12.982, 5.924, 5.503], [7.435, 10.7, 7.119], [1.29, 12.654, 12.874], [0.809, 6.795, 5.598], [12.56, 11.467, 10.726], [9.629, 6.724, 7.346], [7.394, 12.849, 3.824], [8.841, 9.663, 2.647], [0.564, 8.028, 7.746], [3.532, 2.76, 14.232], [0.462, 9.076, 4.501], [10.655, 13.201, 10.476], [12.564, 6.54, 14.354], [12.55, 10.648, 13.09], [12.344, 14.268, 14.059], [7.012, 7.535, 9.708], [5.023, 8.987, 1.245], [4.804, 5.809, 4.027], [5.64, 2.678, 7.624], [2.12, 5.841, 3.466]], "Sb": [[5.162, 4.073, 1.944], [14.072, 5.408, 1.804], [13.494, 11.054, 5.621], [12.616, 7.316, 10.61], [6.896, 14.448, 10.309], [7.127, 0.809, 0.032], [2.703, 10.098, 3.289], [7.957, 14.357, 6.35], [13.959, 12.179, 0.429], [10.186, 9.25, 8.314], [1.2, 1.859, 5.61], [5.331, 2.032, 3.865], [13.921, 8.389, 12.971], [9.838, 5.391, 3.511], [2.918, 0.397, 12.652], [1.108, 9.429, 0.904], [13.976, 13.021, 3.555], [12.991, 9.531, 8.777], [8.059, 1.811, 8.415], [2.204, 9.004, 11.461], [2.594, 9.709, 7.24], [7.959, 10.854, 13.262], [8.242, 1.862, 4.272], [2.575, 0.824, 9.811], [1.35, 12.299, 6.759], [11.526, 1.824, 6.619], [9.318, 4.999, 11.898], [4.276, 9.766, 9.526], [3.799, 3.404, 9.409], [4.545, 13.435, 8.965], [13.148, 1.884, 4.191], [3.866, 6.719, 12.462], [14.178, 3.125, 14.452], [11.36, 1.357, 10.227], [2.32, 12.844, 4.091], [6.418, 4.839, 6.079], [8.238, 11.989, 9.847], [1.957, 4.196, 7.158], [6.894, 5.123, 13.551], [14.46, 3.677, 9.132]], "Te": [[9.398, 14.308, 2.593], [5.229, 13.342, 13.048], [10.884, 11.411, 1.919], [6.51, 8.394, 13.306], [7.12, 7.931, 6.959], [0.907, 6.495, 9.854], [3.192, 10.813, 13.48], [10.066, 13.329, 13.098], [5.257, 11.286, 5.621], [2.093, 4.418, 12.595], [4.621, 0.424, 6.54], [13.823, 0.911, 8.035], [11.785, 1.862, 1.007], [7.989, 3.623, 1.257], [9.376, 2.177, 12.164], [5.047, 0.112, 1.863], [12.183, 4.859, 7.805], [10.934, 7.658, 5.017], [0.655, 12.0, 10.365], [6.961, 11.314, 1.513], [13.303, 8.593, 2.536], [4.427, 6.87, 9.37], [2.966, 7.029, 0.884], [9.124, 11.04, 5.032], [6.5, 7.72, 3.205], [7.882, 4.991, 9.48], [10.002, 8.861, 11.093], [12.615, 4.58, 12.574], [5.731, 2.628, 12.609], [10.189, 7.509, 0.487], [10.702, 13.607, 6.781], [2.152, 3.118, 3.078], [13.549, 0.733, 11.961]]}}, "structure_as_vasp_had_left_it": {"cubic_cell_side_angstrom": 14.505, "positions_angstrom": {"Ge": [[12.4, 4.415, 3.645], [10.41, 10.05, 14.209], [9.097, 4.111, 5.859], [4.43, 8.776, 5.133], [12.985, 5.927, 5.506], [7.442, 10.706, 7.129], [1.293, 12.669, 12.89], [0.807, 6.791, 5.601], [12.572, 11.471, 10.725], [9.631, 6.704, 7.35], [7.381, 12.861, 3.831], [8.858, 9.659, 2.653], [0.573, 8.032, 7.748], [3.534, 2.753, 14.248], [0.465, 9.084, 4.504], [10.665, 13.211, 10.478], [12.569, 6.552, 14.361], [12.557, 10.661, 13.096], [12.352, 14.275, 14.082], [7.029, 7.542, 9.72], [5.03, 8.995, 1.255], [4.807, 5.826, 4.034], [5.648, 2.684, 7.638], [2.113, 5.839, 3.454]], "Sb": [[5.148, 4.083, 1.943], [14.081, 5.42, 1.806], [13.503, 11.068, 5.626], [12.628, 7.317, 10.606], [6.899, 14.453, 10.33], [7.147, 0.814, 0.05], [2.714, 10.106, 3.286], [7.952, 14.363, 6.356], [13.971, 12.185, 0.444], [10.188, 9.243, 8.312], [1.193, 1.851, 5.609], [5.315, 2.04, 3.874], [13.935, 8.4, 12.975], [9.84, 5.391, 3.5], [2.932, 0.397, 12.662], [1.112, 9.438, 0.898], [13.987, 13.044, 3.549], [13.001, 9.54, 8.761], [8.072, 1.807, 8.43], [2.203, 9.013, 11.469], [2.606, 9.717, 7.239], [7.958, 10.863, 13.256], [8.236, 1.867, 4.272], [2.572, 0.824, 9.816], [1.359, 12.314, 6.766], [11.523, 1.832, 6.619], [9.326, 5.007, 11.914], [4.289, 9.782, 9.535], [3.8, 3.413, 9.423], [4.547, 13.434, 8.975], [13.147, 1.87, 4.181], [3.871, 6.724, 12.477], [14.187, 3.131, 14.455], [11.369, 1.365, 10.238], [2.33, 12.86, 4.09], [6.43, 4.846, 6.082], [8.241, 11.986, 9.855], [1.954, 4.202, 7.152], [6.885, 5.139, 13.565], [14.476, 3.67, 9.147]], "Te": [[9.391, 14.324, 2.587], [5.251, 13.347, 13.07], [10.893, 11.43, 1.917], [6.504, 8.4, 13.293], [7.114, 7.93, 6.963], [0.917, 6.496, 9.861], [3.2, 10.822, 13.493], [10.074, 13.334, 13.107], [5.262, 11.298, 5.623], [2.089, 4.416, 12.612], [4.626, 0.426, 6.546], [13.832, 0.914, 8.038], [11.776, 1.877, 1.001], [7.989, 3.632, 1.269], [9.378, 2.178, 12.177], [5.048, 0.107, 1.872], [12.188, 4.856, 7.811], [10.939, 7.668, 5.012], [0.664, 12.004, 10.375], [6.972, 11.31, 1.512], [13.309, 8.606, 2.536], [4.435, 6.876, 9.393], [2.969, 7.031, 0.894], [9.13, 11.053, 5.039], [6.526, 7.72, 3.201], [7.908, 4.993, 9.476], [10.02, 8.863, 11.1], [12.615, 4.592, 12.574], [5.736, 2.63, 12.621], [10.192, 7.518, 0.498], [10.705, 13.615, 6.788], [2.143, 3.106, 3.062], [13.562, 0.726, 11.98]]}}, "notes_on_the_results": {"why_null": "Values of youngs_modulus_gpa, bulk_modulus_gpa and shear_modulus_gpa that aren't known to be sound are left out."}, "run_times": ["melt and quench on a learned NEP in LAMMPS, and an anneal on PET-MAD-S 1.6, 6 runs (97 to 103 atoms): 850 to 999 s each on 4 vCPUs (AMD EPYC).", "r²SCAN+rVV10 relaxation in our DFT code, 6 runs (97 to 103 atoms): 84 to 146 s each on 8 vCPUs (AMD EPYC).", "r²SCAN optical spectrum and HSE06 levels in our DFT code, 6 runs (97 to 103 atoms): 107 to 221 s each on 16 vCPUs (AMD EPYC)."]}